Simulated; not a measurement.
{"formula": "BaPtSbO6", "space_group": "P312", "property": "magnetic ground state among collinear orders", "method": {"name": "r²SCAN", "program": "dft", "known_error": "On oxides and halides that come out as metals without a U in our tests, it told rightly whether a magnet has a net moment or is an antiferromagnet in 25 of 44, and gave moments to 32 of 38 that have no magnetic order. Its competing phases and elements may have used one too. Put on one zero, their energies agreed within 0.13 meV per atom in nine of ten, but about one magnetic run in fifty ended in another state."}, "notes": ["The moments are spins alone, and a site's is that within a sphere whose radius is about 0.4 of its atom's shortest bond.", "The values with spin–orbit coupling rest on a further run, with no atom moved and the spins started along c. All the others leave it out.", "Without a U, r²SCAN can turn an insulating oxide or halide with moments into a metal.", "The magnetic orders were compared without spin–orbit coupling, which is strong on Pt, and can change which is lowest.", "r²SCAN can give a metal moments that are too large, or that the real one lacks, and can choose the wrong order."], "caution": "Some of these results are doubtful; see the notes after them.", "values": {"magnetic_order": "ferromagnetic", "kind_of_order_is_decided_in_this_method": false, "net_moment_μB_per_formula_unit": 1.0, "magnetisation_T": 0.083, "site_moments_μB": {"Pt": 0.31, "O": [0.18, 0.06, 0.03]}, "spin_polarisation_at_fermi_level_percent": -98, "whole_band_gap_of_the_insulating_spin_eV": 2.75, "with_spin_orbit": {"sizes_of_spin_moments_μB": {"Pt": 0.29, "O": {"from": 0.03, "to": 0.15}}, "net_spin_moment_μB_per_formula_unit": 0.91}, "without_it_on_the_same_k_points": {"sizes_of_spin_moments_μB": {"Pt": 0.31, "O": {"from": 0.03, "to": 0.18}}, "net_spin_moment_μB_per_formula_unit": 1.0}, "list_of_orders": [{"order": "spins opposed in none of the Pt–Pt pairs at 5.26 Å and all at 5.82 Å", "energy_meV_per_magnetic_atom": -0.2}, {"order": "parallel spins", "energy_meV_per_magnetic_atom": 0}, {"order": "spins opposed in half of the Pt–Pt pairs at 5.26 Å and none at 5.82 Å", "energy_meV_per_magnetic_atom": 0.6}, {"order": "spins opposed in all of the Pt–Pt pairs at 5.26 Å and all at 5.82 Å", "energy_meV_per_magnetic_atom": 6.1}]}, "structure": {"cell": {"a": 5.289, "c": 5.819}, "sites": [["Ba", "1a", 0, 0, 0], ["Pt", "1d", "1/3", "2/3", 0.5], ["Sb", "1f", "2/3", "1/3", 0.5], ["O", "6l", 0.0025, 0.3797, 0.3097]], "relaxed_in": "r²SCAN", "starting_structure": "a calculated one from the Alexandria database"}, "ground_state": {"method": "r²SCAN", "program": "dft", "energy_above_hull_meV_per_atom": 52}, "notes_on_the_results": {"notes": ["By their coarse meshes of k-points, the list's energies can be several meV off.", "The polarisation is averaged over about 0.1 eV, and is negative since it favours the minority spin.", "The magnetic order is undecided, since the lowest states are too close to rank with confidence. One of them has opposed spins and no net moment, and the values are for another.", "No state is clearly lower than this one, of those found from 13 collinear starts. The list's distances and energies, per Pt, are from rougher runs with fewer k-points, on one structure close to the final one. With the two compared states relaxed and with the full k-points, the best other state lies 0.2 meV per Pt lower. That is so slight that parallel spins are shown by convention. The list leaves out further states, from +8.0 up.", "Parallel spins gain 15.5 meV per Pt on leaving the crystal's symmetry, under which the electrons share a degenerate level's orbitals equally. That comes from filling some of those orbitals rather than others, together with the distortion, and mostly from the filling if the atoms hardly move.", "A distortion to a lower symmetry strains the crystal by up to 1.5% and shifts atoms by up to 0.04 Å, which is averaged out in the structure that is given. Before that averaging, Pt has 6 O (2 at 1.95, 2 at 2.00 and 2 at 2.01 Å).", "It is a half-metal, with its gap in the majority spin."]}}